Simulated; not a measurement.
{"material": "amorphous SiO₂/largely crystalline HfO₂ with an oxide layer of 75% Be and 25% Tb", "family": "dipole layers between amorphous silica and largely crystalline hafnia", "design": {"dopant": "Be", "codopant": "Tb", "share": 25}, "added_cations_1e14_per_cm2": {"Be": 5.44, "Tb": 1.81}, "method": "Learned potentials made this structure. NEP89 quenched the two films, and PET-MAD relaxed them, and then, with every mass set to 25 u, melted the middle of the stack at 5000 K, held it at 3200 K for 4.5 ps, cooled it to 1400 K in 9 ps and then to 100 K, and relaxed it. r²SCAN in our DFT code at 500 eV (PAW, Γ point, dipole correction) then relaxed it for up to 12 steps, towards 0.12 eV/Å. Atoms tagged 0 stayed where the potentials put them, and those tagged 2 moved as one body. The undoped stacks' and crystalline oxides' values were calculated beforehand in our DFT code, with the same PAW files. A threshold shift is the vacuum step of a blank, which is the same stack with a layer of HfO₂, less this stack's. The learned potential is poor for open 4f shells, so it melted Y in place of Tb, and only the DFT relaxation tells the two apart. There Tb is trivalent, with its 4f electrons held in the core, so their levels are left out of the gap.", "check_against_measurements": "This method missed its check: for six elements, differences between mean shifts were 0.32 V off, where 0.25 was allowed and predicting no change gives 0.44. That supports a large change's direction, and not its size. The other quantities are unchecked. No measured shift was compared for Be. No measured shift was compared for Tb.", "limits": "There is no silicon channel, gate metal or fixed charge, and the layer was put at the interface by hand. The potentials have no explicit long-range electrostatics. PET-MAD's energies favour large dipoles more than r²SCAN's do, so it probably exaggerates differences between layers. The slab's free faces can set its gap. The melt's height is fixed by an assumed volume for each oxide, which the added thickness mostly repeats.", "note": "This is one small glass. Its step scatters from glass to glass by 0.6 to 1.2 V, depending on the layer, so only the mean of many is a prediction. A state's shares are as our DFT code divides it among the atoms, and another division would give other shares.", "caution": "Some of these results are doubtful; see the notes after them.", "zero_of_the_shifts": "The blank only adds HfO₂ to HfO₂, which should shift nothing, yet its vacuum step lies 0.26 ± 0.05 V from that of the stack with no layer, for an unknown cause. So the zero of these shifts is unsure by about that much, and those from the blank were mostly more negative than the measured ones. This layer's mean shift is negative from the blank and positive from the stack with no layer, so the calculation doesn't show which way it moves a threshold.", "threshold_shift_of_all_cells_V": {"mean": -0.131, "standard_error": 0.073, "cells": 128, "mean_from_the_stack_with_no_layer": 0.133}, "r2SCAN": {"vacuum_step_hafnia_less_silica_eV": -2.258, "slab_gap_eV": 4.112, "highest_filled_state_shares": {"O": 0.94, "Si": 0.03, "Hf": 0.0, "Be": 0.03, "Tb": 0.0}, "lowest_empty_state_shares": {"O": 0.39, "Si": 0.0, "Hf": 0.61, "Be": 0.0, "Tb": 0.0}, "threshold_shift_V": 0.362, "largest_force_left_eV_per_angstrom": 0.105, "dopants": {"Be": {"effective_coordination_number": 3.24, "oxygen_bond_angstrom": 1.593, "share_of_its_oxygens_on_Si": 0.65, "share_of_its_oxygens_on_Hf": 0.41}, "Tb": {"effective_coordination_number": 5.76, "oxygen_bond_angstrom": 2.339, "share_of_its_oxygens_on_Si": 0.5, "share_of_its_oxygens_on_Hf": 0.58}}, "Si_O_Si_bridges": 40, "oxygens_on_one_Si": 16, "O_O_bonds": 0}, "structure_from_the_learned_potentials": {"cell_angstrom": [10.5, 10.5, 28.0], "elements": "O O O O Si Si O Si Si Si Si O O Si O O O O Si O O O Si O O O Si Si O Si Si Si Si O O O O Si O O O Si O Si O O O O Si O O O O O O Si Si O Si O O O O O Si O O O O Si O O Hf O O O O O O O O O O O O O O Hf O Hf O Hf O O Hf O O O O O Hf Hf O Hf O O O O O Hf O Hf Hf Hf O Hf O Hf O Hf O O O O O O Hf Hf Hf O Hf O O O Hf Hf Hf O O O O Hf Hf O O Be O Tb O O O Be O O Tb Be O Be O Be Be", "tags": "11100110101111110100100100100100010101110111101110000011010011101010010111211112112221122211221212112121222222211222121212121112221211212112111211111111111111111", "positions_angstrom": [[1.389, 3.127, 10.411], [3.08, 5.716, 15.288], [3.218, 8.102, 16.902], [1.158, 9.436, 7.301], [10.282, 9.322, 8.108], [7.235, 6.622, 14.042], [3.603, 4.577, 11.95], [3.871, 9.848, 6.616], [3.088, 3.453, 12.994], [7.702, 5.45, 6.567], [3.76, 0.262, 9.504], [3.876, 6.875, 10.743], [1.267, 9.148, 12.082], [0.416, 1.104, 15.359], [1.04, 0.101, 14.303], [6.308, 3.536, 12.314], [6.388, 6.367, 6.368], [0.226, 0.972, 11.426], [8.786, 3.986, 8.96], [4.925, 8.612, 6.446], [10.2, 4.682, 9.236], [4.45, 1.598, 8.937], [5.206, 7.167, 7.129], [8.034, 0.094, 14.223], [5.641, 7.363, 8.694], [8.546, 9.056, 5.528], [2.854, 6.034, 11.659], [4.771, 2.083, 7.424], [7.656, 3.997, 5.833], [1.172, 4.612, 9.834], [1.164, 9.407, 5.69], [3.706, 4.853, 8.024], [9.131, 0.048, 5.931], [4.821, 4.937, 9.191], [3.899, 6.18, 7.088], [8.142, 3.509, 10.37], [9.299, 10.493, 7.56], [7.569, 2.675, 11.644], [6.52, 9.479, 12.345], [2.42, 6.648, 13.121], [9.624, 7.906, 7.647], [0.043, 9.821, 11.3], [5.696, 6.024, 18.946], [7.962, 9.441, 13.113], [4.685, 10.318, 10.764], [0.422, 7.996, 5.282], [2.331, 0.674, 10.092], [6.377, 6.057, 10.985], [5.243, 6.345, 9.936], [3.931, 3.467, 7.192], [6.352, 2.299, 7.292], [4.395, 0.877, 6.381], [0.125, 0.099, 5.224], [2.744, 9.601, 5.431], [7.986, 8.036, 13.93], [1.618, 1.698, 11.097], [9.46, 7.758, 6.011], [9.121, 9.476, 11.994], [7.792, 2.586, 6.638], [8.871, 6.288, 5.791], [7.73, 5.919, 15.431], [8.609, 2.557, 12.871], [5.629, 7.334, 16.797], [8.246, 1.367, 5.648], [5.803, 0.326, 11.837], [8.867, 2.793, 7.849], [1.764, 4.104, 13.663], [2.251, 5.004, 8.723], [7.91, 5.144, 8.173], [1.751, 5.634, 14.263], [3.472, 9.816, 8.204], [10.459, 9.411, 9.709], [1.936, 2.763, 17.52], [3.095, 9.132, 14.231], [1.436, 9.474, 22.773], [8.142, 7.977, 17.199], [5.581, 9.473, 18.403], [5.484, 0.984, 16.691], [5.435, 9.36, 15.262], [6.679, 5.976, 22.776], [3.106, 9.407, 19.136], [5.677, 2.438, 18.726], [1.751, 7.724, 20.956], [9.494, 9.479, 22.724], [9.49, 5.983, 22.731], [2.642, 2.018, 12.376], [0.818, 7.365, 17.865], [5.531, 0.726, 22.345], [4.281, 4.234, 20.763], [8.123, 5.98, 21.254], [9.609, 2.023, 15.094], [4.445, 7.663, 18.546], [4.281, 0.727, 20.758], [7.007, 4.228, 20.96], [7.162, 6.028, 17.351], [7.006, 0.728, 20.96], [3.043, 6.03, 18.943], [4.237, 5.986, 22.721], [8.641, 5.956, 18.946], [6.048, 4.336, 17.09], [5.535, 4.228, 22.348], [4.47, 0.757, 18.564], [7.005, 7.728, 20.963], [4.675, 4.221, 18.642], [1.754, 0.726, 20.956], [9.533, 0.728, 20.77], [9.493, 2.478, 22.725], [6.68, 9.478, 22.776], [1.752, 4.23, 20.95], [2.869, 9.476, 21.24], [4.238, 9.479, 22.713], [9.481, 0.653, 18.576], [1.757, 9.381, 17.605], [0.288, 0.726, 22.351], [9.532, 4.23, 20.771], [5.531, 7.727, 22.349], [7.834, 5.483, 13.045], [0.289, 4.227, 22.352], [0.235, 0.205, 16.772], [0.286, 7.725, 22.354], [0.298, 2.274, 18.589], [1.435, 5.973, 22.774], [8.329, 9.527, 19.203], [1.436, 2.48, 22.767], [2.917, 0.634, 17.22], [3.17, 2.502, 19.131], [6.983, 2.471, 16.993], [2.872, 5.978, 21.243], [8.121, 9.478, 21.252], [4.238, 2.479, 22.712], [9.658, 4.019, 18.639], [6.68, 2.478, 22.772], [0.989, 4.633, 17.91], [5.619, 6.726, 13.997], [8.123, 2.478, 21.251], [9.531, 7.923, 18.692], [2.87, 2.479, 21.238], [6.955, 2.606, 14.915], [8.333, 2.457, 19.067], [9.534, 7.725, 20.77], [0.31, 9.576, 18.974], [4.237, 7.7, 15.075], [6.758, 9.521, 16.754], [4.28, 7.726, 20.76], [0.271, 5.769, 14.791], [8.312, 1.619, 14.2], [3.576, 3.826, 16.941], [9.11, 4.272, 14.588], [4.197, 3.291, 14.254], [8.619, 4.019, 16.947], [1.409, 5.719, 10.986], [1.737, 9.507, 13.468], [5.26, 1.188, 13.151], [8.002, 0.637, 17.145], [4.026, 0.549, 14.938], [3.765, 4.306, 15.496], [1.579, 2.233, 15.664], [5.822, 2.712, 13.695], [6.934, 1.275, 11.135], [6.728, 5.061, 12.029], [1.655, 6.05, 18.13]]}, "structure_after_r2SCAN": {"cell_angstrom": [10.5, 10.5, 28.0], "elements": "O O O O Si Si O Si Si Si Si O O Si O O O O Si O O O Si O O O Si Si O Si Si Si Si O O O O Si O O O Si O Si O O O O Si O O O O O O Si Si O Si O O O O O Si O O O O Si O O Hf O O O O O O O O O O O O O O Hf O Hf O Hf O O Hf O O O O O Hf Hf O Hf O O O O O Hf O Hf Hf Hf O Hf O Hf O Hf O O O O O O Hf Hf Hf O Hf O O O Hf Hf Hf O O O O Hf Hf O O Be O Tb O O O Be O O Tb Be O Be O Be Be", "tags": "11100110101111110100100100100100010101110111101110000011010011101010010111211112112221122211221212112121222222211222121212121112221211212112111211111111111111111", "positions_angstrom": [[1.354, 3.117, 10.431], [3.117, 5.576, 15.24], [3.258, 7.982, 16.659], [1.158, 9.436, 7.301], [10.282, 9.322, 8.108], [7.257, 6.454, 13.853], [3.641, 4.534, 11.85], [3.871, 9.848, 6.616], [3.157, 3.395, 12.887], [7.702, 5.45, 6.567], [3.74, 0.264, 9.477], [3.907, 6.867, 10.728], [1.287, 8.99, 11.942], [0.474, 0.951, 15.166], [1.075, -0.11, 14.164], [6.338, 3.443, 12.207], [6.388, 6.367, 6.368], [0.275, 0.907, 11.472], [8.786, 3.986, 8.96], [4.925, 8.612, 6.446], [10.192, 4.685, 9.261], [4.45, 1.598, 8.937], [5.206, 7.167, 7.129], [7.946, -0.081, 14.258], [5.641, 7.363, 8.694], [8.546, 9.056, 5.528], [2.896, 6.002, 11.622], [4.771, 2.083, 7.424], [7.656, 3.997, 5.833], [1.174, 4.606, 9.835], [1.164, 9.407, 5.69], [3.706, 4.853, 8.024], [9.131, 0.048, 5.931], [4.829, 4.924, 9.179], [3.899, 6.18, 7.088], [8.128, 3.487, 10.345], [9.299, 10.493, 7.56], [7.555, 2.538, 11.527], [6.551, 9.398, 12.218], [2.52, 6.581, 13.125], [9.624, 7.906, 7.647], [0.06, 9.766, 11.28], [5.75, 5.904, 18.744], [7.942, 9.327, 13.063], [4.626, 10.257, 10.736], [0.422, 7.996, 5.282], [2.292, 0.681, 10.006], [6.423, 6.024, 10.925], [5.264, 6.331, 9.912], [3.931, 3.467, 7.192], [6.352, 2.299, 7.292], [4.395, 0.877, 6.381], [0.125, 0.099, 5.224], [2.744, 9.601, 5.431], [7.962, 7.897, 13.827], [1.622, 1.67, 11.063], [9.46, 7.758, 6.011], [9.158, 9.449, 12.027], [7.792, 2.586, 6.638], [8.871, 6.288, 5.791], [7.73, 5.735, 15.237], [8.59, 2.315, 12.732], [5.649, 7.16, 16.557], [8.246, 1.367, 5.648], [5.819, 0.242, 11.72], [8.867, 2.793, 7.849], [1.822, 4.024, 13.561], [2.251, 5.004, 8.723], [7.91, 5.144, 8.173], [1.796, 5.526, 14.217], [3.472, 9.816, 8.204], [10.416, 9.414, 9.702], [1.994, 2.575, 17.313], [3.181, 9.052, 13.983], [1.497, 9.327, 22.54], [8.184, 7.842, 16.97], [5.652, 9.331, 18.121], [5.553, 0.877, 16.477], [5.434, 9.228, 15.066], [6.739, 5.828, 22.543], [3.171, 9.254, 18.907], [5.736, 2.295, 18.549], [1.811, 7.576, 20.724], [9.555, 9.332, 22.491], [9.551, 5.836, 22.498], [2.712, 1.951, 12.297], [0.885, 7.211, 17.65], [5.592, 0.579, 22.112], [4.342, 4.086, 20.53], [8.184, 5.832, 21.021], [9.663, 1.851, 14.908], [4.506, 7.539, 18.292], [4.342, 0.579, 20.525], [7.067, 4.081, 20.728], [7.187, 5.916, 17.146], [7.066, 0.58, 20.727], [3.104, 5.88, 18.695], [4.298, 5.839, 22.488], [8.697, 5.815, 18.727], [6.102, 4.198, 16.907], [5.596, 4.08, 22.115], [4.555, 0.602, 18.334], [7.066, 7.58, 20.73], [4.729, 4.088, 18.437], [1.815, 0.579, 20.723], [9.594, 0.58, 20.537], [9.553, 2.33, 22.492], [6.74, 9.33, 22.543], [1.812, 4.083, 20.718], [2.93, 9.328, 21.007], [4.298, 9.331, 22.48], [9.549, 0.506, 18.362], [1.81, 9.232, 17.39], [0.349, 0.578, 22.118], [9.593, 4.083, 20.538], [5.591, 7.58, 22.116], [7.937, 5.356, 12.861], [0.35, 4.079, 22.119], [0.295, 0.083, 16.595], [0.347, 7.577, 22.122], [0.356, 2.138, 18.391], [1.496, 5.825, 22.542], [8.398, 9.375, 18.978], [1.496, 2.332, 22.534], [2.979, 0.491, 17.019], [3.224, 2.341, 18.919], [7.055, 2.348, 16.859], [2.932, 5.83, 21.01], [8.182, 9.33, 21.019], [4.299, 2.331, 22.479], [9.735, 3.891, 18.409], [6.74, 2.33, 22.539], [1.063, 4.476, 17.678], [5.644, 6.551, 13.792], [8.184, 2.33, 21.018], [9.589, 7.77, 18.454], [2.931, 2.332, 21.005], [7.046, 2.513, 14.77], [8.392, 2.33, 18.842], [9.594, 7.577, 20.537], [0.371, 9.414, 18.764], [4.257, 7.574, 14.828], [6.854, 9.423, 16.444], [4.341, 7.579, 20.527], [0.309, 5.659, 14.716], [8.296, 1.464, 14.115], [3.64, 3.628, 16.762], [9.151, 4.115, 14.425], [4.276, 3.226, 14.125], [8.695, 3.862, 16.733], [1.427, 5.698, 11.004], [1.803, 9.351, 13.302], [5.345, 1.118, 13.041], [8.068, 0.516, 16.961], [4.023, 0.462, 14.758], [3.854, 4.192, 15.368], [1.667, 2.056, 15.435], [5.891, 2.634, 13.582], [6.903, 1.18, 10.938], [6.822, 4.94, 11.848], [1.737, 5.893, 17.851]]}, "notes_on_the_results": {"known_limit": "Where our DFT code holds a lanthanide's 4f shell in the core, it uses pslibrary's PAW files with an added f projector. That projector was set by agreement with VASP, so a repeat in VASP isn't wholly independent. "}, "run_times": ["melt and quench of 2 cells with the learned potential PET-MAD, 64 runs (161 atoms): 2,638 to 6,477 s each on 4 vCPUs (AMD EPYC, Intel Xeon).", "r²SCAN relaxation in our DFT code, 128 runs (161 atoms): 132 to 972 s each on 16 vCPUs (AMD EPYC, Intel Xeon).", "HSE06 single point in our DFT code, 4 runs (161 atoms): 801 to 875 s each on 16 vCPUs (AMD EPYC, Intel Xeon)."]}